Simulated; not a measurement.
{"formula": "Ba6IrSb2", "space_group": "P2_1/c", "property": "magnetic ground state among collinear orders", "method": {"name": "r²SCAN+rVV10", "program": "dft", "known_error": "On metals with no moment on V to Ni or in an f shell in our tests, it told rightly whether a magnet has a net moment or is an antiferromagnet in 4 of 7, gave moments to 7 of 18 that have no magnetic order, and made weak magnets' moments several times too large. Its competing phases and elements may have used any of our builds. Put on one zero, their energies agreed within 0.13 meV per atom in nine of ten, but about one magnetic run in fifty ended in another state."}, "notes": ["The moments are spins alone, and a site's is that within a sphere whose radius is about 0.4 of its atom's shortest bond.", "A label such as Ba2 counts that element's sites, in the structure's order.", "The values with spin–orbit coupling rest on a further run, with no atom moved and the spins started along c. All the others leave it out.", "The polarisation is averaged over about 0.1 eV.", "r²SCAN+rVV10 can give a metal moments that are too large, or that the real one lacks, and can choose the wrong order."], "caution": "Some of these results are doubtful; see the notes after them.", "structure": {"cell": {"a": 7.82, "b": 9.255, "c": 13.229, "beta": 124.49}, "sites": [["Ba", "4e", 0.1281, 0.0378, 0.2558], ["Ba", "4e", 0.2143, 0.7034, 0.0587], ["Ba", "4e", 0.3774, 0.1618, 0.0562], ["Ir", "2a", 0, 0, 0], ["Sb", "4e", 0.2939, 0.1092, 0.7438]], "relaxed_in": "r²SCAN+rVV10", "starting_structure": "a calculated one from the Alexandria database"}, "values": {"magnetic_order": "ferromagnetic", "kind_of_order_is_decided_in_this_method": false, "net_moment_μB_per_formula_unit": 0.99, "magnetisation_T": 0.029, "site_moments_μB": {"Ba2": 0.04, "Ir": -0.04}, "spin_polarisation_at_fermi_level_percent": 88, "with_spin_orbit": {"net_spin_moment_μB_per_formula_unit": 0.96}, "without_it_on_the_same_k_points": {"net_spin_moment_μB_per_formula_unit": 0.98}, "list_of_orders": [{"order": "parallel spins", "energy_meV_per_magnetic_atom": 0}, {"order": "no moments", "energy_meV_per_magnetic_atom": 186}]}, "ground_state": {"method": "r²SCAN+rVV10", "program": "dft", "energy_above_hull_meV_per_atom": 65}, "notes_on_the_results": {"notes": ["A rougher run with slight opposed spins ended close enough in energy to parallel spins that those may not be the lowest, so the kind of order isn't decided.", "By their coarse meshes of k-points, the list's energies can be several meV off.", "This is the lowest state found from six collinear starts. The list's distances and energies, per Ir, are from rougher runs with fewer k-points, on the structure relaxed from parallel spins. With the two compared states relaxed and with the full k-points, the best other state lies 135 meV per Ir higher. Most of the moment lies outside the spheres of the atoms that count as magnetic, so these energies aren't couplings between those atoms' spins. One rougher run, whose opposed spins are slight within the atomic spheres, ended 64 meV per Ir above parallel spins, and isn't counted among the other states. So parallel spins may lead by less or not at all.", "The minority spin has a gap of 0.20 eV, with the Fermi level within 0.05 eV of its upper edge.", "The ground state's bands, in r²SCAN+rVV10, touch or overlap only slightly, and that functional can close a real gap.", "Spin–orbit coupling takes the ground state's density of states at the Fermi level from 0.20 to 0.25 per eV per atom."]}}